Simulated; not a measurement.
{"material": "WSi₂ on Cd₂SeTe(001)", "family": "semiconductors under one contact", "design": {"semiconductor": "Cd2SeTe", "face": "(001)", "contact": "WSi2"}, "name": "WSi₂ on Cd₂SeTe(001)", "semiconductor": "Cd2SeTe", "semiconductor_face": "(001)", "contact": "WSi2", "contact_structure": "MoSi₂ type", "contact_space_group": "I4/mmm", "spin": "none, so any magnetic order is left out", "terminating_element": null, "segregated_element": null, "method": "Periodic cells of alternating semiconductor and contact, each with two interfaces and its own orientation of the contact, which takes the strain. The learned potential PET-MAD chose each cell's endings and arrangement. Our DFT code then relaxed all but the semiconductor's middle in r²SCAN (PAW, 480 eV). A barrier joins r²SCAN's Fermi level to the bulk's HSE06 band edges through the electrostatic potential in that middle, with spin–orbit coupling in the valence edge. It and the interface energy are means of the cell's two interfaces. The interface energy is against the bulk semiconductor and the strained contact, whose strain energy is the learned potential's, at the chemical potentials given, which are in the middle of any range that is left free, and against the pure element for any added atoms. That with no reservoir has each cell at the potentials that favour it least, of those that the two crystals allow with the difference between the two mixed elements held as given. A relaxation has settled once its forces are under 0.12 eV/Å and the next step promises under 0.03 eV, or once they are under 0.35 eV/Å and two steps have gained under 0.03 eV.", "check_against_measurements": {"summary": "The calculated electron barriers were compared with 84 published values, for cleanly laid metals and a few silicides on 16 semiconductors, and their difference between two semiconductors under one contact was 0.42 eV off (root mean square), or 0.38 eV without two partly finished cases. Diamond, SiC, GaN and ZnO were then set aside, as their barriers had been 0.6 to 1.2 eV off in separate checks of changing the contact, and on the other eleven it was 0.30 eV off, against 0.58 eV for predicting none, with barriers that were 0.16 eV too low on average, and nearly 0.4 eV on ZnS, ZnTe and CdTe. The difference between two contacts on one III–V crystal was worse than predicting none, and so was that between two nitrides or other such compounds on Si or Ge. On Ge, counting a later comparison, six of the seven contacts that were calculated under 0.35 eV measure 0.49 to 0.60. The ordered alloys, InAs, GaSb, AlSb, AlP, BP, BAs, BeTe, CdSe, the polar faces of CdS, compound contacts on any of these but Si and Ge, hole barriers, interface energies and the effect of changing the face are unchecked.", "properties": {"electron barrier": {"bar": "missed, with an error in a change of 0.42 eV, against a bar of 0.40 and 1.50 for predicting no change, once two partly finished cases are counted", "least_change_taken_as_resolved": "0.45 eV"}}, "failed": {"a barrier's change between two contacts on one III–V crystal": "an error in a change of 0.22 eV, against a bar of 0.40 and 0.17 for predicting no change", "a barrier's change between two nitrides or other such compounds on Si or Ge": "an error in a change of 0.36 eV, against a bar of 0.40 and 0.26 for predicting no change"}}, "notes": ["every interface is clean and at 0 K; the search lets the outer 3 to 4 Å of each crystal mix, which for a reactive metal can take up most or all of the contact, as that may be only 11 Å thick", "the search is short and can miss the lowest arrangement, and the barriers have no image lowering or band bending", "the k-mesh is shifted to leave out the zone's centre, so states at a band's very edge aren't sampled; a negative barrier means that the Fermi level lies in the band, and its size is rough", "VASP supplied the band edges' small steps from the k-mesh to the true extrema, and the spin–orbit shift", "the two mixed elements' chemical potentials differ as the energies of formation of CdSe and CdTe do, or as nearly as the contact allows", "Cd₂SeTe is an ordered crystal, which stands for the alloy with equal parts", "a parent compound's calculated gap is 0.2 to 0.4 eV too narrow, so this crystal's is probably narrower than the real alloy's"], "caution": "Some of these results are doubtful; see the notes after them.", "electron_barrier_eV": 0.08, "hole_barrier_eV": 1.01, "hse06_band_gap_eV": 1.1, "interface_energy_J_per_m2": 2.08, "interface_energy_with_no_reservoir_J_per_m2": 2.34, "values_are": "means over the cells", "cells_without_a_result": 0, "barrier_standard_error_eV": 0.25, "barrier_standard_error_is": "from these cells' scatter", "chemical_potentials_against_the_elements_eV": {"Cd": -0.55, "Se": -0.95, "Te": -0.55, "W": -0.47, "Si": -0.23}, "cells": [{"contact_face": "(112)", "contact_strains_percent": [-0.3, -0.9], "area_angstrom2": 40.5, "formula": "Cd16Se10Si27Te8W12", "electron_barrier_eV": 0.34, "hole_barrier_eV": 0.76, "interface_energy_J_per_m2": 1.89, "rough_electron_barriers_at_the_semiconductors_upper_and_lower_faces_from_the_field_in_its_middle_eV": [0.47, 0.2], "k_mesh": [4, 4, 1], "largest_force_eV_per_angstrom": 0.096, "relaxation_settled": true, "thickest_mixed_layer_angstrom": 0.0, "contact_atoms": 39, "contact_atoms_over_3.6_angstrom_from_the_semiconductors": 31, "structure_from_the_learned_potential": {"lattice_angstrom": [[4.5, 4.501, 0.0], [-4.5, 4.501, 0.0], [-0.459, -2.162, 40.938]], "species": ["W", "W", "Si", "Si", "Si", "Si", "W", "W", "Si", "Si", "Si", "Se", "Se", "Cd", "Cd", "Te", "Te", "Cd", "Cd", "Se", "Se", "Cd", "Cd", "Te", "Te", "Cd", "Cd", "Se", "Se", "Cd", "Cd", "Te", "Te", "Cd", "Cd", "Se", "Se", "Cd", "Cd", "Te", "Te", "Cd", "Cd", "Se", "Se", "Si", "Si", "Si", "Si", "W", "W", "Si", "Si", "Si", "Si", "W", "W", "Si", "Si", "Si", "Si", "W", "W", "Si", "Si", "Si", "Si", "W", "W", "Si", "Si", "Si", "Si"], "cartesian_positions_angstrom": [[0.353, 6.793, -18.56], [0.346, 2.282, -18.53], [-0.823, 4.572, -17.931], [3.707, 4.519, -17.788], [-1.931, 2.25, -17.122], [-1.917, 6.806, -17.037], [1.398, 4.55, -16.593], [-3.019, 4.513, -16.607], [0.296, 6.822, -15.968], [0.345, 2.131, -15.931], [-0.785, 4.138, -15.492], [2.62, 4.543, -14.29], [-2.359, 4.498, -13.906], [2.236, 2.517, -12.686], [2.158, 6.517, -12.641], [-0.022, 2.262, -11.012], [-0.052, 6.743, -10.947], [-4.477, 4.526, -9.286], [-0.016, 4.477, -9.26], [2.254, 4.502, -7.822], [-2.257, 4.5, -7.797], [-2.25, 6.751, -6.324], [2.25, 6.751, -6.324], [0.0, 6.751, -4.631], [0.0, 2.25, -4.631], [0.0, 0.0, -2.94], [0.0, 4.501, -2.94], [2.25, 4.501, -1.47], [-2.25, 4.501, -1.47], [-2.25, 6.751, 0.0], [2.25, 6.751, 0.0], [0.0, 6.751, 1.693], [0.0, 2.25, 1.693], [0.0, 0.0, 3.384], [0.0, 4.501, 3.384], [2.25, 4.501, 4.854], [-2.25, 4.501, 4.854], [-2.25, 6.751, 6.324], [2.25, 6.751, 6.324], [-0.001, 6.656, 8.016], [-0.001, 2.155, 8.016], [0.001, 4.356, 9.73], [0.001, 8.857, 9.73], [2.245, 4.846, 11.061], [-2.255, 4.846, 11.061], [2.225, 4.373, 13.312], [-2.276, 4.374, 13.312], [0.941, 6.826, 13.91], [0.942, 2.326, 13.911], [-0.082, 4.619, 14.637], [-0.082, 0.118, 14.637], [-1.249, 6.866, 15.077], [-1.248, 2.365, 15.075], [-2.318, 4.636, 15.913], [2.182, 4.636, 15.912], [1.035, 6.876, 16.549], [1.035, 2.376, 16.549], [-0.092, 4.626, 17.17], [-0.092, 0.125, 17.171], [-1.235, 6.876, 17.815], [-1.235, 2.375, 17.807], [2.145, 4.625, 18.499], [-2.355, 4.628, 18.502], [1.03, 2.374, 19.145], [1.028, 6.877, 19.141], [-0.115, 4.627, 19.8], [-0.113, 0.124, 19.805], [-1.236, 6.877, 20.463], [-1.236, 2.375, 20.441], [-2.351, 4.628, 21.145], [2.152, 4.623, 21.131], [1.012, 2.371, 21.775], [0.992, 6.878, 21.75]]}, "structure_relaxed_in_r2scan": {"lattice_angstrom": [[4.5, 4.501, 0.0], [-4.5, 4.501, 0.0], [-0.434, -2.183, 40.955]], "species": ["W", "W", "Si", "Si", "Si", "Si", "W", "W", "Si", "Si", "Si", "Se", "Se", "Cd", "Cd", "Te", "Te", "Cd", "Cd", "Se", "Se", "Cd", "Cd", "Te", "Te", "Cd", "Cd", "Se", "Se", "Cd", "Cd", "Te", "Te", "Cd", "Cd", "Se", "Se", "Cd", "Cd", "Te", "Te", "Cd", "Cd", "Se", "Se", "Si", "Si", "Si", "Si", "W", "W", "Si", "Si", "Si", "Si", "W", "W", "Si", "Si", "Si", "Si", "W", "W", "Si", "Si", "Si", "Si", "W", "W", "Si", "Si", "Si", "Si"], "cartesian_positions_angstrom": [[0.351, 6.789, -18.566], [0.342, 2.303, -18.545], [-0.838, 4.574, -17.954], [3.714, 4.514, -17.803], [-1.929, 2.269, -17.092], [-1.912, 6.802, -17.033], [1.393, 4.547, -16.617], [-3.036, 4.531, -16.636], [0.34, 6.82, -15.969], [0.353, 2.157, -15.982], [-0.808, 4.165, -15.533], [2.547, 4.504, -14.231], [-2.324, 4.486, -13.878], [2.217, 2.461, -12.655], [2.16, 6.528, -12.641], [-0.04, 2.249, -10.976], [-0.048, 6.737, -10.934], [-4.477, 4.511, -9.265], [-0.011, 4.476, -9.247], [2.256, 4.5, -7.806], [-2.252, 4.499, -7.783], [-2.25, 6.751, -6.324], [2.25, 6.751, -6.324], [0.0, 6.751, -4.631], [0.0, 2.25, -4.631], [0.0, 0.0, -2.94], [0.0, 4.501, -2.94], [2.25, 4.501, -1.47], [-2.25, 4.501, -1.47], [-2.25, 6.751, 0.0], [2.25, 6.751, 0.0], [0.0, 6.751, 1.693], [0.0, 2.25, 1.693], [0.0, 0.0, 3.384], [0.0, 4.501, 3.384], [2.25, 4.501, 4.854], [-2.25, 4.501, 4.854], [-2.25, 6.751, 6.324], [2.25, 6.751, 6.324], [-0.005, 6.633, 8.008], [-0.005, 2.132, 8.008], [-0.035, 4.326, 9.725], [-0.037, 8.827, 9.726], [2.212, 4.857, 11.038], [-2.287, 4.852, 11.036], [2.24, 4.595, 13.31], [-2.258, 4.608, 13.31], [0.968, 6.855, 13.963], [0.974, 2.355, 13.963], [-0.085, 4.611, 14.641], [-0.084, 0.107, 14.64], [-1.259, 6.859, 15.015], [-1.262, 2.359, 15.005], [-2.327, 4.607, 15.913], [2.173, 4.607, 15.911], [1.036, 6.859, 16.538], [1.037, 2.358, 16.532], [-0.091, 4.61, 17.168], [-0.091, 0.11, 17.167], [-1.234, 6.863, 17.803], [-1.236, 2.364, 17.796], [2.156, 4.608, 18.504], [-2.344, 4.618, 18.51], [1.042, 2.362, 19.143], [1.041, 6.864, 19.149], [-0.106, 4.61, 19.802], [-0.11, 0.117, 19.801], [-1.224, 6.868, 20.465], [-1.22, 2.36, 20.432], [-2.33, 4.617, 21.151], [2.167, 4.616, 21.141], [1.029, 2.362, 21.767], [1.011, 6.864, 21.754]]}}, {"contact_face": "(001)", "contact_strains_percent": [-0.9, -0.9], "area_angstrom2": 40.5, "formula": "Cd17Se10Si33Te8W16", "electron_barrier_eV": -0.17, "hole_barrier_eV": 1.26, "interface_energy_J_per_m2": 2.28, "rough_electron_barriers_at_the_semiconductors_upper_and_lower_faces_from_the_field_in_its_middle_eV": [-0.23, -0.1], "k_mesh": [4, 4, 1], "largest_force_eV_per_angstrom": 0.085, "relaxation_settled": true, "thickest_mixed_layer_angstrom": 0.0, "contact_atoms": 49, "contact_atoms_over_3.6_angstrom_from_the_semiconductors": 40, "structure_from_the_learned_potential": {"lattice_angstrom": [[4.5, 4.501, 0.0], [-4.5, 4.501, 0.0], [-2.029, -0.05, 44.057]], "species": ["Si", "Si", "Si", "Si", "W", "W", "W", "W", "Si", "Si", "Si", "Si", "Si", "Se", "Se", "Cd", "Cd", "Te", "Te", "Cd", "Cd", "Se", "Se", "Cd", "Cd", "Te", "Te", "Cd", "Cd", "Se", "Se", "Cd", "Cd", "Te", "Te", "Cd", "Cd", "Se", "Se", "Cd", "Cd", "Te", "Te", "Cd", "Cd", "Se", "Se", "Cd", "Si", "Si", "Si", "Si", "W", "W", "W", "W", "Si", "Si", "Si", "Si", "Si", "Si", "Si", "Si", "W", "W", "W", "W", "Si", "Si", "Si", "Si", "Si", "Si", "Si", "Si", "W", "W", "W", "W", "Si", "Si", "Si", "Si"], "cartesian_positions_angstrom": [[-2.433, 4.525, -18.773], [2.049, 4.522, -18.771], [-0.191, 2.284, -18.744], [-0.193, 6.762, -18.731], [4.306, 4.513, -17.512], [2.059, 6.774, -17.495], [2.052, 2.274, -17.489], [-0.193, 4.534, -17.424], [-2.516, 4.514, -16.222], [2.127, 4.553, -16.218], [-0.188, 2.094, -16.151], [-0.169, 6.823, -16.079], [-0.203, 3.981, -14.909], [1.835, 4.512, -13.837], [-2.213, 4.446, -13.813], [-0.868, 6.922, -13.59], [-2.208, 2.233, -11.917], [0.358, 2.21, -11.091], [-0.225, 6.785, -10.868], [-0.027, 4.348, -9.305], [-0.023, 0.149, -9.226], [2.218, 4.514, -7.816], [-2.248, 4.488, -7.813], [-2.25, 6.751, -6.324], [2.25, 6.751, -6.324], [0.0, 6.751, -4.631], [0.0, 2.25, -4.631], [0.0, 0.0, -2.94], [0.0, 4.501, -2.94], [2.25, 4.501, -1.47], [-2.25, 4.501, -1.47], [-2.25, 6.751, 0.0], [2.25, 6.751, 0.0], [0.0, 6.751, 1.693], [0.0, 2.25, 1.693], [0.0, 0.0, 3.384], [0.0, 4.501, 3.384], [2.25, 4.501, 4.854], [-2.25, 4.501, 4.854], [-2.25, 6.751, 6.324], [2.25, 6.751, 6.324], [-0.013, 6.751, 8.055], [0.01, 2.242, 8.033], [0.008, 4.473, 9.723], [-4.49, 4.522, 9.739], [2.243, 4.742, 11.162], [-2.251, 4.21, 11.161], [-1.884, 6.729, 11.781], [0.109, 6.725, 13.496], [0.019, 2.225, 13.535], [-2.226, 4.4, 13.598], [2.274, 4.548, 13.599], [-2.223, 6.726, 14.846], [-4.472, 4.481, 14.874], [0.028, 4.47, 14.874], [-2.215, 2.226, 14.91], [0.021, 6.724, 16.103], [0.043, 2.223, 16.122], [-2.221, 4.484, 16.146], [2.279, 4.464, 16.146], [-4.471, 4.472, 17.438], [-2.217, 6.725, 17.44], [-2.223, 2.224, 17.448], [0.029, 4.477, 17.438], [0.031, 2.226, 18.762], [2.279, 4.475, 18.76], [-2.221, 4.478, 18.761], [0.027, 6.727, 18.762], [-4.47, 4.475, 20.046], [-2.22, 6.726, 20.048], [-2.22, 2.224, 20.049], [0.03, 4.475, 20.046], [0.03, 2.224, 21.384], [2.28, 4.475, 21.383], [-2.22, 4.474, 21.382], [0.03, 6.725, 21.383], [0.026, 4.476, 22.678], [-2.222, 2.227, 22.678], [-2.222, 6.724, 22.676], [-4.47, 4.476, 22.678], [0.03, 2.224, 23.995], [2.279, 4.472, 23.98], [-2.22, 4.478, 23.983], [0.028, 6.725, 23.99]]}, "structure_relaxed_in_r2scan": {"lattice_angstrom": [[4.5, 4.501, 0.0], [-4.5, 4.501, 0.0], [-2.032, -0.056, 44.073]], "species": ["Si", "Si", "Si", "Si", "W", "W", "W", "W", "Si", "Si", "Si", "Si", "Si", "Se", "Se", "Cd", "Cd", "Te", "Te", "Cd", "Cd", "Se", "Se", "Cd", "Cd", "Te", "Te", "Cd", "Cd", "Se", "Se", "Cd", "Cd", "Te", "Te", "Cd", "Cd", "Se", "Se", "Cd", "Cd", "Te", "Te", "Cd", "Cd", "Se", "Se", "Cd", "Si", "Si", "Si", "Si", "W", "W", "W", "W", "Si", "Si", "Si", "Si", "Si", "Si", "Si", "Si", "W", "W", "W", "W", "Si", "Si", "Si", "Si", "Si", "Si", "Si", "Si", "W", "W", "W", "W", "Si", "Si", "Si", "Si"], "cartesian_positions_angstrom": [[-2.436, 4.546, -18.766], [2.063, 4.537, -18.766], [-0.183, 2.281, -18.733], [-0.186, 6.765, -18.743], [4.313, 4.506, -17.531], [2.058, 6.792, -17.483], [2.07, 2.288, -17.475], [-0.184, 4.55, -17.37], [-2.5, 4.548, -16.214], [2.128, 4.59, -16.211], [-0.184, 2.102, -16.172], [-0.157, 6.811, -16.109], [-0.188, 3.972, -14.878], [1.846, 4.501, -13.773], [-2.206, 4.444, -13.752], [-0.824, 6.932, -13.616], [-2.19, 2.232, -11.964], [0.35, 2.197, -11.046], [-0.195, 6.766, -10.857], [-0.038, 4.344, -9.293], [-0.034, 0.118, -9.223], [2.21, 4.51, -7.793], [-2.256, 4.487, -7.79], [-2.25, 6.751, -6.324], [2.25, 6.751, -6.324], [0.0, 6.751, -4.631], [0.0, 2.25, -4.631], [0.0, 0.0, -2.94], [0.0, 4.501, -2.94], [2.25, 4.501, -1.47], [-2.25, 4.501, -1.47], [-2.25, 6.751, 0.0], [2.25, 6.751, 0.0], [0.0, 6.751, 1.693], [0.0, 2.25, 1.693], [0.0, 0.0, 3.384], [0.0, 4.501, 3.384], [2.25, 4.501, 4.854], [-2.25, 4.501, 4.854], [-2.25, 6.751, 6.324], [2.25, 6.751, 6.324], [-0.011, 6.75, 8.018], [0.015, 2.247, 8.011], [0.014, 4.495, 9.714], [-4.482, 4.505, 9.719], [2.262, 4.802, 11.117], [-2.236, 4.152, 11.113], [-2.147, 6.728, 11.755], [0.022, 6.728, 13.447], [0.094, 2.228, 13.431], [-2.231, 4.435, 13.623], [2.27, 4.52, 13.626], [-2.2, 6.727, 14.871], [-4.472, 4.484, 14.869], [0.026, 4.47, 14.869], [-2.224, 2.228, 14.926], [0.029, 6.728, 16.115], [0.046, 2.227, 16.106], [-2.222, 4.486, 16.166], [2.278, 4.469, 16.166], [-4.469, 4.479, 17.466], [-2.216, 6.729, 17.472], [-2.216, 2.227, 17.471], [0.032, 4.476, 17.466], [0.034, 2.227, 18.774], [2.284, 4.476, 18.778], [-2.217, 4.479, 18.778], [0.031, 6.728, 18.774], [-4.468, 4.478, 20.059], [-2.217, 6.728, 20.059], [-2.218, 2.226, 20.061], [0.033, 4.478, 20.059], [0.032, 2.227, 21.405], [2.283, 4.479, 21.407], [-2.218, 4.478, 21.408], [0.033, 6.728, 21.405], [0.028, 4.476, 22.699], [-2.217, 2.231, 22.7], [-2.219, 6.728, 22.702], [-4.462, 4.475, 22.699], [0.03, 2.23, 24.002], [2.282, 4.479, 23.995], [-2.218, 4.475, 23.989], [0.034, 6.73, 24.0]]}}], "notes_on_the_results": {"notes": ["in cell 1 the two interfaces together are rich in the semiconductor's anions, as the search could choose among a face's endings and add atoms; a real contact with fewer to draw on could have another barrier", "at electron barriers under 0.14 eV the Fermi level is inside r²SCAN's own conduction band, whose electrons may hold the barrier up", "the search could add or remove atoms at the chemical potentials given, as if from a reservoir, and the interface energy includes what that gained; had the two crystals been their only source, with pure elements left over or the alloy's proportions shifted, the same cells would give 2.34 J/m², or less if those elements reacted in turn", "along (001) this ordered alloy is a stack of pure planes, and the search tried only three of each face's four endings, so which parent compound's layer meets the contact, and a surplus of up to a plane, may come from that limit or from only a slight preference"]}, "run_times": ["structure search with the learned potential PET-MAD, 2 runs (73 to 84 atoms): 263 to 549 s each on 16 vCPUs (AMD EPYC, Intel Xeon).", "r²SCAN relaxation in our DFT code, 2 runs (73 to 84 atoms): 54 to 72 s each on 16 vCPUs (AMD EPYC).", "r²SCAN single point in our DFT code (73 atoms): 159 s on 16 vCPUs (AMD EPYC).", "r²SCAN single point in our DFT code (84 atoms): 72 s on 16 vCPUs (AMD EPYC)."]}